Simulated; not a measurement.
{"formula": "Ba3Hf2O5S2", "space_group": "I4/mmm", "property": "elastic stiffness", "method": {"name": "r²SCAN, from the stresses under strains of about 1% with the atoms relaxed, at 0 K", "program": "dft", "known_error": "In our tests of r²SCAN on semiconductors and insulators without moments, the bulk modulus was typically 6% from the measured one (167 crystals), and the shear modulus 4%, mostly too high (57)."}, "notes": ["The constants are the independent ones, in Voigt's notation, with x along a and y in the plane of a and b.", "The first three moduli are a polycrystal's, as Hill's means of Reuss's and Voigt's bounds, and they give the sound speeds and the Debye temperature. The hydrostatic bulk modulus is a single crystal's, in the limit of zero pressure. The minimum conductivity is Cahill's estimate of what vibrations alone would carry in the same solid fully disordered, at high temperature, and isn't the crystal's.", "An elastically stable crystal can still have unstable vibrations.", "The values leave out spin–orbit coupling.", "The remaining notes are on the crystal's structure and ground state.", "The gap in r²SCAN is typically 20 to 30% too narrow, by our tests.", "With spin–orbit coupling a gap in r²SCAN is usually too narrow, so it needn't be nearer the real one than the gap without."], "structure": {"cell": {"a": 4.26, "c": 24.191}, "sites": [["Ba", "2a", 0, 0, 0], ["Ba", "4e", 0, 0, 0.1731], ["Hf", "4e", 0, 0, 0.4154], ["O", "2b", 0, 0, 0.5], ["O", "8g", 0, 0.5, 0.084], ["S", "4e", 0, 0, 0.3073]], "relaxed_in": "r²SCAN", "starting_structure": "a calculated one from the Alexandria database"}, "values": {"bulk_modulus_GPa": 97.6, "shear_modulus_GPa": 62.4, "young_modulus_GPa": 154, "poisson_ratio": 0.24, "elastically_stable": true, "elastic_constants_GPa": {"C11": 229, "C12": 89.1, "C13": 34.4, "C33": 146, "C44": 41.4, "C66": 103}, "density_g_per_cm3": 6.91, "hydrostatic_bulk_modulus_GPa": 93.2, "bulk_modulus_bounds_GPa": [93.2, 102], "shear_modulus_bounds_GPa": [58.0, 66.8], "universal_anisotropy_index": 0.86, "bulk_over_shear_modulus": 1.56, "young_moduli_along_x_y_z_GPa": [191, 191, 138], "linear_compressibilities_along_x_y_z_per_TPa": [2.53, 2.53, 5.66], "longitudinal_sound_speed_km_per_s": 5.12, "transverse_sound_speed_km_per_s": 3.01, "mean_sound_speed_km_per_s": 3.33, "debye_temperature_K": 376, "minimum_lattice_thermal_conductivity_W_per_m_K": 0.89}, "ground_state": {"method": "r²SCAN", "program": "dft", "energy_above_hull_meV_per_atom": 57, "magnetic_order": "none"}, "run_times": {"this_property": ["r²SCAN relaxation in a fixed cell for the elastic constants, 4 runs (12 atoms, 100 k-points): from 12 s (5 steps) to 17 s (6 steps) on 16 vCPUs (AMD EPYC), summing to 57 s.", "r²SCAN relaxation in a fixed cell for the elastic constants (12 atoms, 100 k-points, 3 steps): 20 s on 4 vCPUs (AMD EPYC).", "Together these used 17 vCPU-minutes."]}}